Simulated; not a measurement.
{"formula": "Tb2ZrS5", "space_group": "Pnma", "property": "refractive index and optical absorption", "method": {"name": "r²SCAN by independent particles, moved to HSE06's gap, without excitons, local fields, phonons or spin–orbit coupling", "program": "our DFT code"}, "notes": ["The 4f electrons of Tb are held in the core, so every transition from or to them is missing, and the real crystal can absorb light below these onsets.", "The onsets share the error of HSE06's gap. In our tests on six semiconductors with 4f electrons in the core, HSE06's gap was narrower than the measured one, mostly an edge of absorption, by 0.35 eV on average and by up to 0.6.", "The remaining notes are on the crystal's structure and ground state.", "Tb is calculated as trivalent, with its 4f electrons held in the core, so their moment and levels are left out. Its PAW file is pslibrary's, regenerated with an added f projector that was set by agreement with VASP.", "The gap in r²SCAN is typically 20 to 30% too narrow, by our tests."], "caution": "Some of these results are doubtful; see the notes after them.", "values": {"refractive_index_at_long_wavelengths": 2.81, "electronic_permittivity": 7.9, "refractive_index_at_589_nm": 3.06, "refractive_index_at_589_nm_by_polarisation": {"along a": 3.03, "along b": 3.14, "along c": 3.02}, "birefringence_at_long_wavelengths": 0.072, "birefringence_at_589_nm": 0.112, "abbe_number": null, "onset_of_direct_absorption_at_1_per_μm_eV": 2.49, "onset_above_band_gap_eV": 0.51, "onset_of_direct_absorption_at_10_per_μm_eV": 3.01, "direct_absorption_at_589_nm_per_μm": 0.12, "efficiency_of_an_ideal_solar_cell_0.5_μm_thick_by_direct_absorption_percent": 11.4}, "structure": {"cell": {"a": 11.595, "b": 7.769, "c": 7.273}, "sites": [["Tb", "8d", 0.1787, 0.0024, 0.0218], ["Zr", "4c", 0.4938, 0.25, 0.0773], ["S", "4c", 0.208, 0.25, 0.3095], ["S", "4c", 0.318, 0.25, 0.8316], ["S", "4c", 0.4969, 0.25, 0.4488], ["S", "8d", 0.0941, 0.0366, 0.6604]], "relaxed_in": "r²SCAN", "starting_structure": "a calculated one from the Materials Project"}, "ground_state": {"method": "r²SCAN", "program": "our DFT code", "energy_above_hull_meV_per_atom": 0, "magnetic_order_without_4f_moments": "none"}, "notes_on_the_results": {"notes": ["Every transition is moved up by 0.47 eV, which makes the least direct gap 1.97 eV, as in HSE06. That is also its band gap.", "The transition across r²SCAN's least direct gap, at Γ, is weak: its Kane energy 2|p|²/m is 0.08 eV, as a mean over polarisations (0.00 along a, 0.00 along b and 0.24 along c). The first transition at that point whose mean Kane energy is 1 eV or more lies 1.09 eV higher.", "Direct absorption that is under 1 per μm, but can still matter in a thick piece, begins at the least direct gap of 1.97 eV.", "Some polarisation reaches 1 per μm at 2.36 eV, and at 2.66 eV all of them do, a spread of 0.30 eV. By axis, it is first reached at 2.58 eV along a, 2.36 eV along b and 2.66 eV along c. In between, the strongest absorption falls back to 1.5 per μm, at 2.58 eV.", "Up to 9 eV, the mean ε₂, smoothed, has a peak of 13 at 5.5 eV.", "Light of 589 nm lies above the direct gap, so the index there is the real part of a complex one, which we haven't tested and which can change fast with the wavelength. The mean index rises by 0.2500 from 656 to 486 nm, for an Abbe number of 8.3, which doesn't count, since the crystal absorbs at or near those wavelengths.", "Sunlight (AM1.5G) offers 15.2 mA/cm² above the band gap of 1.97 eV, of which a film 500 nm thick on a mirror, with no reflection at its front, absorbs 7.5. With only the radiative loss of a perfect absorber with that gap, a film's efficiency would be 11.4%."], "on_the_method": {"known_error": "We have no test with 4f electrons held in the core, and in our tests on 54 other crystals with direct gaps over 1.2 eV, it missed the refractive index measured below the gap by 3% on average."}}, "run_times": {"this_property": ["Our DFT code, HSE06 single point with band energies (32 atoms, 24 k-points, bands at 2 k-points): 5.4 min on 32 vCPUs (AMD EPYC).", "Our DFT code, r²SCAN single point with independent-particle optics (32 atoms, 24 k-points, 185 empty bands): 8.2 min on 16 vCPUs (AMD EPYC).", "Our DFT code, r²SCAN single point with independent-particle optics (32 atoms, 24 k-points, 1 k-point for the optics, 105 empty bands): 60 s on 4 vCPUs (AMD EPYC).", "Together these used 5.1 vCPU-hours."]}}